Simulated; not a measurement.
{"formula": "CoPt2Te6", "space_group": "C2/m", "property": "one free layer's structure and bands, and the energy to peel it off the crystal", "method": {"name": "r²SCAN+rVV10", "program": "dft", "known_error": "In our tests its exfoliation energies lay within the wide scatter of measurements for three crystals and 35% under the one measurement for a fourth, and of gapless layers only graphene has been compared, whose work function it put 0.3 eV too low."}, "notes": ["Energies are for each Å² that the layer has in the crystal.", "The layer's values leave out spin–orbit coupling.", "The shortest contact between the crystal's layers is Te–Te.", "The layer was relaxed with about 14 Å of vacuum between its images, keeping its symmetry, and wasn't tested for distortions or unstable vibrations. Its cell is converged to about 0.3% by its stress, with any steps made between relaxations in fixed cells.", "The space group and the ground state are the bulk crystal's, as are the sizes of the errors in the later notes, though their warnings about the method hold for the layer too."], "caution": "Some of these results are doubtful; see the notes after them.", "structure": {"free_layer": {"layer_group_in_its_standard_setting": "c2/m11", "cell": {"a": 3.823, "b": 10.128, "gamma": 100.88}, "columns": ["element", "x", "y", "height_Å"], "atoms": [["Co", 0.0, 0.0, 0.0], ["Pt", 0.3355, 0.671, -0.021], ["Pt", 0.6645, 0.329, 0.021], ["Te", 0.2215, 0.443, -1.464], ["Te", 0.8955, 0.7911, -1.448], ["Te", 0.5504, 0.1008, -1.401], ["Te", 0.4496, 0.8992, 1.401], ["Te", 0.1045, 0.2089, 1.448], ["Te", 0.7785, 0.5569, 1.464]], "relaxed_in": "r²SCAN+rVV10"}, "bulk_crystal": {"cell": {"a": 12.038, "b": 3.913, "c": 10.829, "beta": 113.19}, "sites": [["Co", "2a", 0, 0, 0], ["Pt", "4i", 0.3362, 0, 0.6698], ["Te", "4i", -0.0007, 0, 0.7651], ["Te", "4i", 0.3279, 0, 0.4178], ["Te", "4i", 0.3499, 0, 0.9228]], "relaxed_in": "r²SCAN+rVV10", "starting_structure": "a calculated one from the Alexandria database"}}, "values": {"exfoliation_energy_meV_per_Å2": 27.7, "exfoliation_energy_meV_per_atom": 122, "exfoliation_energy_from_a_better_stacking_meV_per_Å2": 35.1, "layer_band_gap_eV": 0.0, "layer_states_at_fermi_level_per_eV_per_atom": 0.27, "layer_work_function_eV": 5.03, "layer_magnetic_order": "none", "layer_thickness_between_outermost_nuclei_Å": 2.93, "layer_strain_when_freed_percent": {"least": -2.3, "greatest": -1.6}, "layer_spacing_in_the_crystal_Å": 5.93, "shortest_contact_between_layers_Å": 3.81}, "ground_state": {"method": "r²SCAN+rVV10", "program": "dft", "energy_above_hull_meV_per_atom": 44, "magnetic_order": "none"}, "notes_on_the_results": {"notes": ["By an estimate from runs of rigid layers, the crystal would gain 7.4 meV/Å² by sliding its layers to another stacking.", "The remaining notes are on the crystal's structure and ground state.", "The crystal lies 44 meV per atom above another structure of this formula, one built by analogy with a form of PdPt₂Te₆, in space group P-31m.", "Spin–orbit coupling takes the ground state's density of states at the Fermi level from 0.33 to 0.22 per eV per atom."]}, "run_times": {"this_property": ["r²SCAN+rVV10 single point, 15 runs (9 atoms): from 19 s to 90 s (both of those: 924 k-points) on 16 vCPUs, summing to 12 min.", "r²SCAN+rVV10 relaxation in a fixed cell, 7 runs (9 atoms, 84 k-points, cell with vacuum): from 12 s to 57 s (both of those: 5 steps) on 16 vCPUs, summing to 3.5 min.", "r²SCAN+rVV10 single point with band energies (9 atoms, 90 k-points, bands at 96 k-points, cell with vacuum): 33 s on 16 vCPUs (Intel Xeon).", "Together these used 4.3 vCPU-hours."]}}